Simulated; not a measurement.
{"formula": "CaAu2Zn3", "space_group": "P6/mmm", "property": "Bader charges", "method": {"name": "r²SCAN, with Bader's analysis of the density", "program": "our DFT code", "known_error": "In our tests on over 100 crystals, our DFT code's and VASP's mean charges of an element differed by 0.01 e in the median, and by about 0.3 e at most, in perchlorates, where our DFT code's match a calculation with all the electrons."}, "notes": ["A Bader charge is not an oxidation state: in a salt it's usually smaller, and in an alloy it also counts how the atoms share the space.", "Our own script averages the atoms' charges, and gives any maximum of the density on a bond between two like atoms of a non-metal or metalloid to those atoms.", "Electrons between the atoms, as in an electride, count as an atom's unless the density has a maximum there.", "The values leave out spin–orbit coupling."], "structure": {"cell": {"a": 5.402, "c": 4.348}, "sites": [["Ca", "1a", 0, 0, 0], ["Au", "2c", "1/3", "2/3", 0], ["Zn", "3g", 0.5, 0, 0.5]], "relaxed_in": "r²SCAN", "starting_structure": "a calculated one from the Alexandria database"}, "values": {"mean_charges_e": {"Ca": 1.44, "Au": -0.93, "Zn": 0.14}, "mean_basin_volumes_Å3": {"Ca": 14.1, "Au": 23.3, "Zn": 16.4}}, "ground_state": {"method": "r²SCAN", "program": "our DFT code", "energy_above_hull_meV_per_atom": 5, "magnetic_order": "none"}, "run_times": {"this_property": ["Our DFT code, r²SCAN single point with Bader charges (6 atoms, 891 k-points): 16 s on 4 vCPUs (AMD EPYC)."]}}